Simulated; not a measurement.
{"formula": "CrTi3S6", "space_group": "P-31c", "property": "magnetic ground state among collinear orders", "method": {"name": "r²SCAN", "program": "dft", "known_error": "On metals of V to Ni other than oxides and halides in our tests, it told rightly whether a magnet has a net moment or is an antiferromagnet in 82 of 96, made strong magnets' net moments 14% too large on average, and gave moments to 13 of 22 that have no magnetic order. Its competing phases and elements may have used any of our builds. Put on one zero, their energies agreed within 0.13 meV per atom in nine of ten, but about one magnetic run in fifty ended in another state."}, "notes": ["The moments are spins alone, and a site's is that within a sphere whose radius is about 0.4 of its atom's shortest bond.", "A label such as Ti2 counts that element's sites, in the structure's order.", "Plain r²SCAN's moments in the antiferromagnetic metals that we tested were about right where the measured ones are large, but 1 to 2 μB too high where those are about 2 μB or less. Plain r²SCAN also gives moments, small or large, to many metals that have no magnetic order.", "Without a U, r²SCAN can turn an insulating sulfide or selenide with moments into a metal, as r²SCAN did GaV₄S₈ in our tests, though most such metals had no gap in HSE06 either."], "caution": "Some of these results are doubtful; see the notes after them.", "values": {"magnetic_order": "antiferromagnetic", "kind_of_order_is_decided_in_this_method": true, "net_moment_μB_per_formula_unit": 0.0, "site_moments_μB": {"Cr": [3.04, -3.04], "Ti2": [0.24, -0.24]}, "list_of_orders": [{"order": "the ground state's order (spins opposed in none of the Cr–Cr pairs at 5.91 Å and all at 6.75 Å)", "energy_meV_per_magnetic_atom": -35}, {"order": "spins opposed in 2/3 of the Cr–Cr pairs at 5.91 Å and 2/3 at 6.75 Å", "energy_meV_per_magnetic_atom": -21}, {"order": "spins opposed in none of the Cr–Cr pairs at 5.91 Å and half at 6.75 Å", "energy_meV_per_magnetic_atom": -17.7}, {"order": "parallel spins", "energy_meV_per_magnetic_atom": 0}]}, "measured": ["Measured on CrTi3S6 (phase not stated): saturation moment per atom 0.073 μB (saturation moment, per intercalated metal atom)."], "structure": {"cell": {"a": 5.915, "c": 11.682}, "sites": [["Cr", "2c", "1/3", "2/3", 0.25], ["Ti", "2b", 0, 0, 0], ["Ti", "4f", "1/3", "2/3", 0.508], ["S", "12i", 0.0065, 0.3362, 0.1236]], "relaxed_in": "r²SCAN", "starting_structure": "a calculated one from the Open Quantum Materials Database"}, "ground_state": {"method": "r²SCAN", "program": "dft", "energy_above_hull_meV_per_atom": 2}, "notes_on_the_results": {"notes": ["By their coarse meshes of k-points, the list's energies can be several meV off.", "Spins are parallel out to 5.91 Å, and opposed in all of the Cr–Cr pairs at 6.77 Å and in all at 8.99 Å. The spins form alternating (001) layers, 5.8 Å apart.", "This is the lowest state found from nine collinear starts. The list's distances and energies, per Cr, are from rougher runs with fewer k-points, on the structure relaxed from parallel spins. With the two compared states relaxed and with the full k-points, this state lies 46 meV per Cr below parallel spins. The list leaves out further states, from +4.6 up."]}}